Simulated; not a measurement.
{"formula": "CdSe", "space_group": "P6_3mc", "property": "lattice thermal conductivity", "of": {"temperature_K": 300}, "method": {"name": "the phonons' Boltzmann equation with three-phonon, four-phonon and isotope scattering, and wave-like tunnelling between branches, on forces from r²SCAN+rVV10", "program": "The DFT code, phono3py 4.13 and FourPhonon 1.3, with our own scripts for the force constants", "known_error": "In our test of r²SCAN near 300 K on 44 crystals that are bonded in three dimensions, it lay typically 13% above single crystals' measured values and 50% above polycrystals', and one in ten was off by a factor of 2."}, "notes": ["The conductivity is a mean over directions, for the perfect lattice as it is at 0 K, whether or not that survives to this temperature.", "The force constants were fitted to the forces in 108 randomly displaced supercells, with Born charges found by perturbation theory with r²SCAN.", "The strongest bonds set the cubic forces' share, which says little of a loosely held atom.", "The carriers' medians are weighted by the heat that each mode carries, and that of the free path needn't be the product of the other two. These medians follow whichever modes still carry the heat, so more scattering can raise them.", "Branches are counted from the lowest at each wavevector.", "The phonons' mesh has 3,971 wavevectors, and a listed mode's share of the heat is that of all its equivalent wavevectors together. The modes nearest Γ also stand for the longer waves that the mesh misses, so their shares, and those of the lowest frequencies, depend on the mesh. The four-phonon rates are sampled at random, so the lifetime and share of a mode that is scattered mostly that way can be far off.", "Tunnelling between branches is in the conductivity, and is left out of the shares of the heat and of the medians. Tunnelling isn't calculated again for any figure in grains, with one isotope or without four-phonon scattering.", "The grains' walls are taken to scatter every phonon.", "Wavevectors q are in the reciprocal axes of the conventional cell."], "caution": "The crystal's structure or ground state is in some doubt; see the notes after the results.", "structure": {"cell": {"a": 4.317, "c": 7.041}, "sites": [["Cd", "2b", "1/3", "2/3", 0], ["Se", "2b", "1/3", "2/3", 0.3759]], "relaxed_in": "r²SCAN+rVV10", "starting_structure": "a measured one from the Crystallography Open Database"}, "values": {"conductivity_W_per_m_K": 5.3, "conductivity_by_axis_W_per_m_K": {"a": 5.1, "b": 5.1, "c": 5.6}, "isotopically_pure_conductivity_W_per_m_K": 5.4, "conductivity_in_100_nm_grains_W_per_m_K": 3.0, "lattice_thermal_diffusivity_mm2_per_s": 3.7, "isochoric_heat_capacity_MJ_per_m3_K": 1.41, "heat_carriers": {"median_free_path_nm": 71, "median_speed_km_per_s": 1.5, "median_lifetime_ps": 39, "percent_of_heat_capacity_that_carries_half_the_heat": 1.8}, "frequency_below_which_heat_is_carried_cm-1": {"50%": 31, "90%": 80}, "percent_of_heat_by_frequency_cm-1": {"0 to 20": 28, "20 to 40": 41, "40 to 60": 16, "60 to 80": 4, "80 to 100": 2, "100 to 120": 7, "over 120": 1}, "percent_of_heat_by_branch": {"1": 25, "2": 29, "3": 17, "4": 6, "5": 19, "6": 3, "7 to 12": 1}, "modes_that_carry_the_most_heat": [{"branch": 3, "at": "q = (1/19, 0, 0)", "equivalent_wavevectors": 6, "frequency_cm-1": 17, "speed_km_per_s": 3.5, "lifetime_ps": 210, "percent_of_heat": 5.1}, {"branch": 3, "at": "q = (1/19, 0, 1/11)", "equivalent_wavevectors": 12, "frequency_cm-1": 22, "speed_km_per_s": 3.5, "lifetime_ps": 94, "percent_of_heat": 3.8}, {"branch": 2, "at": "q = (1/19, 0, 1/11)", "equivalent_wavevectors": 12, "frequency_cm-1": 10, "speed_km_per_s": 2.1, "lifetime_ps": 180, "percent_of_heat": 2.8}, {"branch": 1, "at": "q = (1/19, 0, 1/11)", "equivalent_wavevectors": 12, "frequency_cm-1": 9, "speed_km_per_s": 1.4, "lifetime_ps": 270, "percent_of_heat": 1.8}, {"branch": 3, "at": "q = (0, 0, 1/11)", "equivalent_wavevectors": 2, "frequency_cm-1": 17, "speed_km_per_s": 3.9, "lifetime_ps": 180, "percent_of_heat": 1.8}, {"branch": 2, "at": "q = (1/19, 0, 0)", "equivalent_wavevectors": 6, "frequency_cm-1": 7, "speed_km_per_s": 1.4, "lifetime_ps": 380, "percent_of_heat": 1.5}, {"branch": 5, "at": "q = (2/19, 1/19, 2/11)", "equivalent_wavevectors": 24, "frequency_cm-1": 53, "speed_km_per_s": 3.2, "lifetime_ps": 25, "percent_of_heat": 1.2}, {"branch": 1, "at": "q = (1/19, 0, 0)", "equivalent_wavevectors": 6, "frequency_cm-1": 7, "speed_km_per_s": 1.4, "lifetime_ps": 290, "percent_of_heat": 1.2}], "heat_capacity_weighted_anharmonic_linewidth_percent_of_frequency": 2.7, "cubic_forces_at_classical_thermal_displacements_percent_of_harmonic": 24, "four_phonon_percent_of_heat_carrying_phonons_scattering": 45, "tunnelling_percent_of_conductivity": 1}, "measured": ["Measured: thermal conductivity 0.063 W/(cm K), or 6.3 W/(m K) (300 K).", "Measured: thermal conductivity 6.2 W/(m K) (hexagonal, point group 6mm, single crystal, in the basal plane, 293 K).", "Measured: thermal conductivity 6.9 W/(m K) (hexagonal, single crystal, along c).", "Measured: thermal conductivity 0.063 W/(cm K) (300 K).", "Measured: thermal conductivity 6.9 W/(m K) (hexagonal, point group 6mm, single crystal, along c, 293 K).", "Measured: thermal conductivity 0.09 W/(cm K), or 9 W/(m K) (hexagonal).", "Measured: thermal conductivity 6.9 W/(m K) (hexagonal, single crystal, along c, undoped)."], "ground_state": {"method": "r²SCAN+rVV10", "program": "dft", "energy_above_hull_meV_per_atom": 0, "magnetic_order": "none"}, "notes_on_the_results": {"notes": ["The conductivity would be 138% higher without four-phonon scattering, and 1% lower in the relaxation-time approximation. The rise without four-phonon scattering is more than those collisions' share suggests, partly since it rests on modes with little other scattering, which are sampled coarsely.", "Our own correction for the longest sound waves, which phono3py's mesh samples poorly, gives 8% of the conductivity.", "A separate calculation of its harmonic spectrum, by frozen waves, found no imaginary mode at its own wavevectors.", "The remaining notes are on the crystal's structure and ground state.", "At its size, the gap in r²SCAN+rVV10 is typically 20 to 40% too narrow, by our tests, and can be under half the real one."]}, "run_times": {"this_property": ["Drawing of randomly displaced supercells: 1 s on 4 vCPUs (AMD EPYC).", "r²SCAN+rVV10 single point, 56 runs: from 11 s (20 atoms, 18 k-points) to 53 s (32 atoms, 18 k-points) on 16 vCPUs, summing to 21 min.", "r²SCAN+rVV10 single point, 56 runs: from 26 s (16 atoms, 18 k-points) to 2.0 min (28 atoms, 8 k-points) on 4 vCPUs (AMD EPYC), summing to 60 min.", "r²SCAN DFPT permittivity and Born charges with their ground state (4 atoms, 245 k-points, 1,568-point k-mesh for the field's response in a reduced basis): 3.5 min on 4 vCPUs (Intel Xeon).", "phono3py and FourPhonon, phonon Boltzmann transport with three-phonon scattering and randomly sampled four-phonon processes, after a fit of force constants to given forces (4 atoms, 3,971 three-phonon q-points): 3.9 min on 16 vCPUs (AMD EPYC).", "Together these used 11 vCPU-hours."]}}